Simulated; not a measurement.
{"formula": "C18H14N2O4Zn", "space_group": "C2/c", "property": "refractive index and optical absorption", "method": {"name": "r²SCAN+rVV10 by independent particles, moved to HSE06's gap, without excitons, local fields, phonons or spin–orbit coupling", "program": "dft", "known_error": "In our tests on 54 crystals with direct gaps over 1.2 eV, it missed the refractive index measured below the gap by 3% on average, while Abbe numbers were about a quarter too high, and absorption near the edge was often only half the measured."}, "notes": ["Local fields would lower the index and the absorption most for light polarised perpendicular to its chains.", "Coordinates of k are in the reciprocal axes of the conventional cell.", "The remaining notes are on the crystal's structure and ground state.", "The gap in r²SCAN+rVV10 is typically 20 to 30% too narrow, by our tests."], "structure": {"cell": {"a": 20.093, "b": 6.247, "c": 13.754, "beta": 110.12}, "sites": [["N", "8f", 0.0535, 0.2167, 0.1853], ["H", "8f", 0.0284, 0.0028, 0.8602], ["H", "8f", 0.0401, 0.2735, 0.5812], ["H", "8f", 0.1401, 0.4187, 0.2254], ["H", "8f", 0.1638, 0.1881, 0.5936], ["H", "8f", 0.148, 0.0747, 0.8682], ["H", "8f", 0.2156, 0.1666, 0.1687], ["H", "8f", 0.2409, 0.373, 0.548], ["Zn", "4e", 0, 0.4112, 0.25], ["C", "8f", 0.026, 0.027, 0.1458], ["C", "8f", 0.0646, 0.123, 0.6134], ["C", "8f", 0.1205, 0.263, 0.1933], ["C", "8f", 0.1338, 0.0755, 0.6217], ["C", "8f", 0.1211, 0.4889, 0.9014], ["C", "8f", 0.1622, 0.1215, 0.1624], ["C", "8f", 0.1874, 0.3639, 0.9529], ["C", "8f", 0.1928, 0.1511, 0.9255], ["C", "8f", 0.245, 0.4616, 0.0276], ["O", "8f", 0.0709, 0.3868, 0.8326], ["O", "8f", 0.1174, 0.32, 0.4232]], "relaxed_in": "r²SCAN+rVV10", "starting_structure": "a measured one from the Crystallography Open Database"}, "values": {"refractive_index_at_long_wavelengths": 1.71, "electronic_permittivity": 2.92, "refractive_index_at_589_nm": 1.75, "refractive_index_at_589_nm_by_polarisation": {"along c": 1.57, "along b": 1.82, "perpendicular to the bc plane": 1.84}, "birefringence_at_long_wavelengths": 0.239, "birefringence_at_589_nm": 0.264, "abbe_number": 27, "onset_of_direct_absorption_at_1_per_μm_eV": 4.76, "onset_above_band_gap_eV": 0.06, "onset_of_direct_absorption_at_10_per_μm_eV": 5.21, "direct_absorption_at_589_nm_per_μm": 0, "efficiency_of_an_ideal_solar_cell_0.5_μm_thick_by_direct_absorption_percent": 0.0}, "ground_state": {"method": "r²SCAN+rVV10", "program": "dft", "energy_above_hull_meV_per_atom": 190, "magnetic_order": "none"}, "notes_on_the_results": {"notes": ["Every transition is moved up by 1.20 eV, which makes the least direct gap 4.70 eV, as in HSE06. That is also its band gap.", "The transition across r²SCAN+rVV10's least direct gap, at the zone-boundary point k = (1, 0, 0), is forbidden or nearly so: its Kane energy 2|p|²/m is under 0.01 eV. The first transition at that point whose mean Kane energy is 1 eV or more lies 0.59 eV higher.", "Some polarisation reaches 1 per μm at 4.74 eV, and at 5.13 eV all of them do, a spread of 0.39 eV. The first polarisation lies along b and the last along a, 90° apart. In between, the strongest absorption falls back to 1.4 per μm, at 5.02 eV.", "Up to 12 eV, the mean ε₂, smoothed by 0.1 eV, has peaks of 3.6 at 5.6 eV, 5.7 at 6.7 eV, 1.7 at 7.9 eV and 1.3 at 9.5 eV.", "The onsets share the error of HSE06's gap. In our tests on crystals other than halides to which it gave 4 to 6 eV, HSE06 missed 14 measured band gaps by 0.4 eV on average, nearly always too narrow, and 28 edges of absorption by as much, either way.", "The remaining notes are on the crystal's structure and ground state.", "Its volume ends 7% smaller and its cell's c ends 7% shorter than in the measured structure from which it began. The calculation leaves out thermal and zero-point expansion."]}, "run_times": {"this_property": ["HSE06 single point with band energies (78 atoms, 9 k-points, bands at 7 k-points): 33 s on 32 vCPUs (AMD EPYC).", "r²SCAN+rVV10 single point with independent-particle optics (78 atoms, 24 k-points, 12-point k-mesh for the optics, 325 bands, k·p interpolation between the k-points): 47 s on 16 vCPUs (AMD EPYC).", "r²SCAN+rVV10 single point with independent-particle optics (78 atoms, 24 k-points, 1 k-point for the optics, 119 empty bands): 46 s on 16 vCPUs (AMD EPYC).", "Together these used 42 vCPU-minutes."]}}